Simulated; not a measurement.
{"formula": "C10H22", "space_group": "P-1", "property": "orbital make-up of the electronic states", "method": {"name": "r²SCAN+rVV10, with Löwdin's projections of the states", "program": "our DFT code", "known_error": "In our tests on 61 crystals, our DFT code and VASP agreed within 0.05 eV on a centre and 1 point on a share nine times in ten, but another choice of orbitals often changes a share by 10 to 60% of itself, and typically moves a centre by 0.1 eV, or by 0.3 for an early metal's d and 0.7 for a metal's p."}, "notes": ["Our DFT code projects the states on free atoms' orbitals, made orthogonal by Löwdin's method, and our own script averages over energy, so counts and shares are approximate.", "A shell's centre is the mean energy of the middle 80% of its filled states, over all its element's atoms, and its marks are the means around their 10% and 90% points. Its count includes its share of the bonds, so a formally empty shell has one too.", "Energies are from the valence-band top, and states are counted down to −12 eV, or −17 for C 2p. A shell may have gaps between its marks, so its centre is a mean and needn't be a level. Weight in a distant band can pull a mark far out, and the centre too.", "The shares of the highest filled and the lowest empty state are means over any states that are degenerate with them. Those within 0.3 eV can differ, since a flatter band nearby can outweigh that state.", "The remaining notes are on the crystal's structure and ground state.", "In a crystal of molecules, the gap in r²SCAN+rVV10 was typically 35 to 45% narrower than by G₀W₀ in our tests."], "caution": "Some of these results are doubtful; see the notes after them.", "values": {"filled_shells": {"C 2p": {"electrons_per_atom": 3.3, "centre_eV": -2.83, "lower_mark_eV": -7.6, "upper_mark_eV": -0.4}, "H 1s": {"electrons_per_atom": 0.8, "centre_eV": -3.26, "lower_mark_eV": -8.7, "upper_mark_eV": -0.5}}, "shares_within_0.3_eV_of_the_valence_band_top_percent": {"C 2p": 74, "H 1s": 25, "the rest": 1}, "shares_within_0.3_eV_of_the_conduction_band_bottom_percent": {"H 1s": 43, "C 2p": 20, "the rest": 36}, "shares_of_the_highest_filled_state_percent": {"C 2p": 76, "H 1s": 23, "the rest": 1}, "shares_of_the_lowest_empty_state_percent": {"H 1s": 39, "C 2p": 21, "the rest": 40}}, "structure": {"cell": {"a": 4.006, "b": 4.512, "c": 13.366, "alpha": 86.04, "beta": 81.06, "gamma": 76.48}, "sites": [["C", "2i", 0.0442, 0.389, 0.0441], ["C", "2i", 0.082, 0.5442, 0.138], ["C", "2i", 0.1738, 0.3219, 0.2257], ["C", "2i", 0.2066, 0.4769, 0.3203], ["C", "2i", 0.3094, 0.2512, 0.4062], ["H", "2i", 0.0409, 0.3653, 0.6544], ["H", "2i", -0.0224, 0.1855, 0.2445], ["H", "2i", 0.1561, 0.743, 0.9366], ["H", "2i", 0.1608, 0.2902, 0.8376], ["H", "2i", 0.1205, 0.1098, 0.4276], ["H", "2i", 0.2808, 0.6779, 0.1185], ["H", "2i", 0.2862, 0.2219, 0.02], ["H", "2i", 0.3276, 0.3661, 0.4737], ["H", "2i", 0.3971, 0.6186, 0.3009], ["H", "2i", 0.4187, 0.1586, 0.2016], ["H", "2i", 0.4388, 0.9024, 0.6163]], "relaxed_in": "r²SCAN+rVV10", "starting_structure": "a measured one from the Crystallography Open Database"}, "ground_state": {"method": "r²SCAN+rVV10", "program": "our DFT code", "energy_above_hull_meV_per_atom": 29, "magnetic_order": "none"}, "notes_on_the_results": {"notes": ["The rest of the states lies in shells that aren't named, such as most elements' outer s, or in no orbital, as between the atoms. At the lowest empty state it is so large that the named shells are a poor description.", "The remaining notes are on the crystal's structure and ground state.", "Its volume ends 9% smaller than in the measured structure from which it began. The calculation leaves out thermal and zero-point expansion."]}, "run_times": {"this_property": ["Our DFT code, r²SCAN+rVV10 single point with density of states (32 atoms, 126 k-points, 975-point k-mesh for the density of states): 53 s on 16 vCPUs (AMD EPYC)."]}}